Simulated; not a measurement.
{"formula": "Y2RuIr3Si4", "space_group": "P-4m2", "property": "Mössbauer parameters", "of": {"nucleus": "193Ir"}, "method": {"name": "r²SCAN", "program": "dft", "known_error": "These runs use's own PAW data, which differ from the ground state's."}, "notes": ["Spin–orbit coupling is left out, which can move the gradients at and beside Ir. In our tests it moved some heavy elements' by next to nothing, and Bi's in Bi₂Se₃ by over half.", "Where the asymmetry is near 1, the signs and Vzz's axis say little."], "caution": "Some of these results are doubtful; see the notes after them.", "values": {"sites": {"Ir1": {"isomer_shift_mm_per_s": 0.33, "quadrupole_splitting_mm_per_s": 4.5, "Vzz_1e21_V_per_m2": 29.2, "asymmetry": 0, "Vzz_axis": "along c"}, "Ir2": {"isomer_shift_mm_per_s": 1.4, "quadrupole_splitting_mm_per_s": 0.35, "Vzz_1e21_V_per_m2": 2.01, "asymmetry": 0.89, "Vzz_axis": "at right angles to c"}}, "mean_isomer_shift_mm_per_s": 1.04}, "structure": {"cell": {"a": 4.157, "c": 9.597}, "sites": [["Y", "2g", 0, 0.5, 0.2506], ["Ru", "1a", 0, 0, 0], ["Ir", "1b", 0.5, 0.5, 0], ["Ir", "2g", 0, 0.5, 0.6276], ["Si", "1c", 0.5, 0.5, 0.5], ["Si", "1d", 0, 0, 0.5], ["Si", "2g", 0, 0.5, 0.8755]], "relaxed_in": "r²SCAN", "starting_structure": "a calculated one from the Alexandria database"}, "ground_state": {"method": "r²SCAN", "program": "dft", "energy_above_hull_meV_per_atom": 47, "magnetic_order": "none"}, "notes_on_the_results": {"notes": ["The parameters are for atoms at rest. Velocities are for the γ ray of 73 keV. The splitting has the sign of eQVzz, for the ground level's tabulated quadrupole moment Q of +751 mb (Stone, IAEA, INDC(NDS)-0833, 2021). A site's number counts its element's sites in the structure's order.", "At Ir2, a coarser mesh of k-points changes the quadrupole splitting by 0.05 mm/s.", "By Löwdin's projections in the DFT code, Ir1's d orbitals hold 8.12 electrons, and dxy + dx²−y² − (dxz + dyz)/2 − dz² is −0.19, with z along the axis of Vzz; Ir2's d orbitals hold 8.17 electrons, and dxy + dx²−y² − (dxz + dyz)/2 − dz² is +0.01, with z along the axis of Vzz. These counts move charge from anions to cations, so they compare only between sites with like neighbours, and to about 0.03 electron. A positive imbalance makes Vzz more positive, but uneven p orbitals, which aren't counted, often outweigh it.", "The isomer shift is against Ir metal, from the density at the nucleus by a straight line that is fitted to the measured shifts of 7 sites. So few sites make the known error itself unsure, and five of them are complex ions, which we calculated in salts of our own choice."]}, "run_times": {"this_property": ["r²SCAN single point with electric field gradients (10 atoms, 2,352 k-points): 3.3 min on 4 vCPUs (Intel Xeon).", "r²SCAN single point with electric field gradients on a coarser k-mesh as a check (10 atoms, 1,152 k-points): 69 s on 4 vCPUs (Intel Xeon).", "r²SCAN single point (10 atoms, 576 k-points): 34 s on 4 vCPUs (AMD EPYC).", "Together these used 20 vCPU-minutes."]}}